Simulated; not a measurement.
{"formula": "La3In2Sn", "space_group": "P-3m1", "property": "Mössbauer parameters", "of": {"nucleus": "119Sn"}, "method": {"name": "r²SCAN", "program": "dft", "known_error": "In our tests its isomer shifts missed 27 measured ones by 0.12 mm/s on average, and its splittings were typically a quarter off, and too large for tin(II)."}, "notes": ["The parameters are for atoms at rest. Velocities are for the γ ray of 23.87 keV. The splitting has the sign of eQVzz, for the excited level's tabulated quadrupole moment Q of −132 mb (Stone, IAEA, INDC(NDS)-0833, 2021).", "The isomer shift is against CaSnO₃ or SnO₂, from the density at the nucleus by a straight line that is fitted to the measured shifts of 27 sites. How well it ranks similar crystals hasn't been tested.", "Spin–orbit coupling is left out, which can move the gradients at and beside In and Sn. In our tests it moved some heavy elements' by next to nothing, and Bi's in Bi₂Se₃ by over half."], "structure": {"cell": {"a": 5.587, "c": 6.883}, "sites": [["La", "1a", 0, 0, 0], ["La", "2d", "1/3", "2/3", 0.3612], ["In", "2d", "1/3", "2/3", 0.8609], ["Sn", "1b", 0, 0, 0.5]], "relaxed_in": "r²SCAN", "starting_structure": "a calculated one from the Alexandria database"}, "values": {"sites": {"Sn": {"isomer_shift_mm_per_s": 2.0, "quadrupole_splitting_mm_per_s": -0.73, "Vzz_1e21_V_per_m2": 8.77, "asymmetry": 0, "Vzz_axis": "along c (towards a neighbouring La)"}}}, "ground_state": {"method": "r²SCAN", "program": "dft", "energy_above_hull_meV_per_atom": 74, "magnetic_order": "none"}, "notes_on_the_results": {"notes": ["By Löwdin's projections, Sn's valence shell holds 1.39 s and 2.92 p electrons, of which the p orbital along the axis of Vzz holds 0.93 electrons, and the two across it 1.00 each on average. These counts move charge from anions to cations, so they compare only between sites with like neighbours, and to about 0.03 electron. In our tests an imbalance of under 0.2 electron followed the gradient poorly. In a few test crystals an s electron was worth about +3.6 mm/s of shift, and a p electron −0.4."]}, "run_times": {"this_property": ["r²SCAN single point with electric field gradients (6 atoms, 2,304 k-points): 13 s on 16 vCPUs (AMD EPYC).", "r²SCAN single point with electric field gradients (6 atoms, 1,152 k-points): 20 s on 4 vCPUs (AMD EPYC).", "r²SCAN single point (6 atoms, 525 k-points): 20 s on 4 vCPUs (AMD EPYC).", "Together these used 6.1 vCPU-minutes."]}}